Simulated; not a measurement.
{"series": "the band offsets of amorphous HfO₂ on amorphous Al₂O₃ and of stacks made from the same glass, by the share of Zr among Hf and Zr", "what_changes": "the share of Zr among Hf and Zr, and with it the glass's own bonds and built-in field, as it rearranged when its cations were replaced. So a change between members is partly an accident of this small cell, and needn't have the sign of the mean over a film", "about": "These values are gathered from the members' own records, and the series may have further members that aren't given here. A pair of members is compared in the methods that have both. The methods disagree on it if two put it in opposite orders, each by more than any stated margin, and it's otherwise too close to tell if one is within that margin. Signs are counted likewise. A percentage is null where the mean size is within the margin. Agreement between methods doesn't show that they're right.", "quantities": [{"quantity": "the barrier for holes at interface 1, in eV", "methods_and_checks": ["Plane-wave PAW DFT, with waves that fade out about a cutoff of 510 eV and end at 561, the one k-point (¼, ¼, ¼) and 0.01 eV of Gaussian smearing. The meta-GGA r²SCAN and the screened hybrid HSE06 each relaxed all the atoms, at a fixed lattice. A layer's band edges are calculated apart, in the same functional on a k-mesh, and lined up by the potential at its inner atoms. They are the bulk material's, and lack a thin layer's confinement, though a monolayer's are those of the lone sheet. A crystal's have r²SCAN's shift from spin–orbit coupling, which nothing else has, and a glass's lie in the tails of its bands. Against 36 measured valence offsets at insulators, HSE06 was 0.73 eV off on average (36% of their size), mostly too low. That missed our marks, but beat predicting no change between like cases. Against 21 measured barriers for electrons, counted from either edge of the channel, HSE06 was 0.62 eV off on average (19% of their size). That missed our marks, but beat predicting no change between like cases. Laboratories differ by over 1 eV on several of these pairs, and many samples have an interlayer that these stacks lack."], "members": [{"member": "0% (from amorphous HfO₂ into amorphous Al₂O₃)", "HSE06": 0.15, "HISS": 0.23, "TASK": 0.1, "r²SCAN": 0.1}, {"member": "100% (from amorphous ZrO₂ into amorphous Al₂O₃)", "HSE06": 0.05, "HISS": 0.12, "TASK": -0.02, "r²SCAN": -0.04}], "agreement": {"margin": 0.05, "HISS against HSE06": {"on_each_member's_sign": {"agree": 1, "disagree": 0, "too_close_to_tell": 1}, "on_each_pair's_order": {"agree": 1, "disagree": 0}, "mean_difference": 0.075, "mean_absolute_difference_as_percent_of_the_mean_size": 75.0, "mean_absolute_difference_in_changes_between_members_as_percent_of_their_mean_size": 10.0}, "TASK against HSE06": {"on_each_member's_sign": {"agree": 1, "disagree": 0, "too_close_to_tell": 1}, "on_each_pair's_order": {"agree": 1, "disagree": 0}, "mean_difference": -0.06, "mean_absolute_difference_as_percent_of_the_mean_size": 60.0, "mean_absolute_difference_in_changes_between_members_as_percent_of_their_mean_size": 20.0}, "r²SCAN against HSE06": {"on_each_member's_sign": {"agree": 1, "disagree": 0, "too_close_to_tell": 1}, "on_each_pair's_order": {"agree": 1, "disagree": 0}, "mean_difference": -0.07, "mean_absolute_difference_as_percent_of_the_mean_size": 70.0, "mean_absolute_difference_in_changes_between_members_as_percent_of_their_mean_size": 40.0}}}, {"quantity": "the barrier for electrons at interface 1, in eV", "methods_and_checks": ["Plane-wave PAW DFT, with waves that fade out about a cutoff of 510 eV and end at 561, the one k-point (¼, ¼, ¼) and 0.01 eV of Gaussian smearing. The meta-GGA r²SCAN and the screened hybrid HSE06 each relaxed all the atoms, at a fixed lattice. A layer's band edges are calculated apart, in the same functional on a k-mesh, and lined up by the potential at its inner atoms. They are the bulk material's, and lack a thin layer's confinement, though a monolayer's are those of the lone sheet. A crystal's have r²SCAN's shift from spin–orbit coupling, which nothing else has, and a glass's lie in the tails of its bands. Against 36 measured valence offsets at insulators, HSE06 was 0.73 eV off on average (36% of their size), mostly too low. That missed our marks, but beat predicting no change between like cases. Against 21 measured barriers for electrons, counted from either edge of the channel, HSE06 was 0.62 eV off on average (19% of their size). That missed our marks, but beat predicting no change between like cases. Laboratories differ by over 1 eV on several of these pairs, and many samples have an interlayer that these stacks lack."], "members": [{"member": "0% (from amorphous HfO₂ into amorphous Al₂O₃)", "note": "This stack's HSE06 barrier for electrons from amorphous HfO₂ into amorphous Al₂O₃, as a mean over its interfaces, is 0.35 eV (126%) under the difference of their measured barriers on Si, and has the opposite sign, so which side's band edge is the higher is probably wrong here.", "HSE06": -0.27, "HISS": -0.08, "TASK": 0.7, "r²SCAN": -0.17}, {"member": "100% (from amorphous ZrO₂ into amorphous Al₂O₃)", "HSE06": 0.32, "HISS": 0.53, "TASK": 1.47, "r²SCAN": 0.41}], "agreement": {"margin": 0.05, "HISS against HSE06": {"on_each_member's_sign": {"agree": 2, "disagree": 0}, "on_each_pair's_order": {"agree": 1, "disagree": 0}, "mean_difference": 0.2, "mean_absolute_difference_as_percent_of_the_mean_size": 67.8, "mean_absolute_difference_in_changes_between_members_as_percent_of_their_mean_size": 3.4}, "TASK against HSE06": {"on_each_member's_sign": {"agree": 1, "disagree": 1}, "on_each_pair's_order": {"agree": 1, "disagree": 0}, "mean_difference": 1.06, "mean_absolute_difference_as_percent_of_the_mean_size": 359.3, "mean_absolute_difference_in_changes_between_members_as_percent_of_their_mean_size": 30.5}, "r²SCAN against HSE06": {"on_each_member's_sign": {"agree": 2, "disagree": 0}, "on_each_pair's_order": {"agree": 1, "disagree": 0}, "mean_difference": 0.095, "mean_absolute_difference_as_percent_of_the_mean_size": 32.2, "mean_absolute_difference_in_changes_between_members_as_percent_of_their_mean_size": 1.7}}}, {"quantity": "the barrier for holes at interface 2, in eV", "methods_and_checks": ["Plane-wave PAW DFT, with waves that fade out about a cutoff of 510 eV and end at 561, the one k-point (¼, ¼, ¼) and 0.01 eV of Gaussian smearing. The meta-GGA r²SCAN and the screened hybrid HSE06 each relaxed all the atoms, at a fixed lattice. A layer's band edges are calculated apart, in the same functional on a k-mesh, and lined up by the potential at its inner atoms. They are the bulk material's, and lack a thin layer's confinement, though a monolayer's are those of the lone sheet. A crystal's have r²SCAN's shift from spin–orbit coupling, which nothing else has, and a glass's lie in the tails of its bands. Against 36 measured valence offsets at insulators, HSE06 was 0.73 eV off on average (36% of their size), mostly too low. That missed our marks, but beat predicting no change between like cases. Against 21 measured barriers for electrons, counted from either edge of the channel, HSE06 was 0.62 eV off on average (19% of their size). That missed our marks, but beat predicting no change between like cases. Laboratories differ by over 1 eV on several of these pairs, and many samples have an interlayer that these stacks lack."], "members": [{"member": "0% (from amorphous HfO₂ into amorphous Al₂O₃)", "HSE06": -0.24, "HISS": -0.17, "TASK": -0.32, "r²SCAN": -0.34}, {"member": "100% (from amorphous ZrO₂ into amorphous Al₂O₃)", "HSE06": -0.4, "HISS": -0.32, "TASK": -0.5, "r²SCAN": -0.54}], "agreement": {"margin": 0.05, "HISS against HSE06": {"on_each_member's_sign": {"agree": 2, "disagree": 0}, "on_each_pair's_order": {"agree": 1, "disagree": 0}, "mean_difference": 0.075, "mean_absolute_difference_as_percent_of_the_mean_size": 23.4, "mean_absolute_difference_in_changes_between_members_as_percent_of_their_mean_size": 6.3}, "TASK against HSE06": {"on_each_member's_sign": {"agree": 2, "disagree": 0}, "on_each_pair's_order": {"agree": 1, "disagree": 0}, "mean_difference": -0.09, "mean_absolute_difference_as_percent_of_the_mean_size": 28.1, "mean_absolute_difference_in_changes_between_members_as_percent_of_their_mean_size": 12.5}, "r²SCAN against HSE06": {"on_each_member's_sign": {"agree": 2, "disagree": 0}, "on_each_pair's_order": {"agree": 1, "disagree": 0}, "mean_difference": -0.12, "mean_absolute_difference_as_percent_of_the_mean_size": 37.5, "mean_absolute_difference_in_changes_between_members_as_percent_of_their_mean_size": 25.0}}}, {"quantity": "the barrier for electrons at interface 2, in eV", "methods_and_checks": ["Plane-wave PAW DFT, with waves that fade out about a cutoff of 510 eV and end at 561, the one k-point (¼, ¼, ¼) and 0.01 eV of Gaussian smearing. The meta-GGA r²SCAN and the screened hybrid HSE06 each relaxed all the atoms, at a fixed lattice. A layer's band edges are calculated apart, in the same functional on a k-mesh, and lined up by the potential at its inner atoms. They are the bulk material's, and lack a thin layer's confinement, though a monolayer's are those of the lone sheet. A crystal's have r²SCAN's shift from spin–orbit coupling, which nothing else has, and a glass's lie in the tails of its bands. Against 36 measured valence offsets at insulators, HSE06 was 0.73 eV off on average (36% of their size), mostly too low. That missed our marks, but beat predicting no change between like cases. Against 21 measured barriers for electrons, counted from either edge of the channel, HSE06 was 0.62 eV off on average (19% of their size). That missed our marks, but beat predicting no change between like cases. Laboratories differ by over 1 eV on several of these pairs, and many samples have an interlayer that these stacks lack."], "members": [{"member": "0% (from amorphous HfO₂ into amorphous Al₂O₃)", "note": "This stack's HSE06 barrier for electrons from amorphous HfO₂ into amorphous Al₂O₃, as a mean over its interfaces, is 0.35 eV (126%) under the difference of their measured barriers on Si.", "HSE06": 0.13, "HISS": 0.32, "TASK": 1.12, "r²SCAN": 0.27}, {"member": "100% (from amorphous ZrO₂ into amorphous Al₂O₃)", "HSE06": 0.77, "HISS": 0.97, "TASK": 1.94, "r²SCAN": 0.92}], "agreement": {"margin": 0.05, "HISS against HSE06": {"on_each_member's_sign": {"agree": 2, "disagree": 0}, "on_each_pair's_order": {"agree": 1, "disagree": 0}, "mean_difference": 0.195, "mean_absolute_difference_as_percent_of_the_mean_size": 43.3, "mean_absolute_difference_in_changes_between_members_as_percent_of_their_mean_size": 1.6}, "TASK against HSE06": {"on_each_member's_sign": {"agree": 2, "disagree": 0}, "on_each_pair's_order": {"agree": 1, "disagree": 0}, "mean_difference": 1.08, "mean_absolute_difference_as_percent_of_the_mean_size": 240.0, "mean_absolute_difference_in_changes_between_members_as_percent_of_their_mean_size": 28.1}, "r²SCAN against HSE06": {"on_each_member's_sign": {"agree": 2, "disagree": 0}, "on_each_pair's_order": {"agree": 1, "disagree": 0}, "mean_difference": 0.145, "mean_absolute_difference_as_percent_of_the_mean_size": 32.2, "mean_absolute_difference_in_changes_between_members_as_percent_of_their_mean_size": 1.6}}}]}